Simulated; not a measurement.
{"formula": "Ba2ZnAs2", "space_group": "Ibam", "property": "surface energy and band edges", "of": {"face": "(0 1 1)", "termination": "As, with Ba at 0.19 Å beneath it as cut"}, "method": {"name": "r²SCAN+rVV10 on a slab, with HSE06 for the band edges that are marked so", "program": "dft", "known_error": "In our tests on ten faces, ionisation energies were on average 0.4 eV off in HSE06 and 0.8 in r²SCAN, and up to 1.1 and 1.7 too low (MgO), and seven faces' affinities 0.3 and 0.4 eV off on average, and up to 0.9 and 1.2; the surface energy is untested."}, "notes": ["The cut breaks 11.7 Ba–As (3.37 to 3.38 Å), 3.9 Ba–Zn (3.25 Å) and 3.9 Zn–As (2.58 Å) bonds per nm², for the two new faces together.", "The Ba–Zn pairs were taken for bonds by their distances alone. Here those atoms are at most weakly bonded to each other, so those pairs are better read as contacts.", "The slab is bare and stoichiometric. A learned potential (PET-OMat) chose its cut and starting positions, from which r²SCAN+rVV10 relaxed it, with its middle held. A reconstruction may have been missed."], "caution": "Some of these results are doubtful; see the notes after them.", "structure": {"cell": {"a": 6.873, "b": 13.428, "c": 6.545}, "sites": [["Ba", "8j", 0.1959, 0.3609, 0], ["Zn", "4a", 0, 0, 0.25], ["As", "8j", 0.2012, 0.1074, 0]], "relaxed_in": "r²SCAN+rVV10", "starting_structure": "a measured one from the Crystallography Open Database", "slab": {"atoms": 40, "thickness_A": 23.5, "surface_cell": {"a": 6.87, "b": 8.22, "gamma": 114.7}}}, "values": {"surface_energy_J_per_m2": 0.68, "ionisation_energy_eV": 3.62, "electron_affinity_eV": 2.75, "ionisation_energy_hse06_eV": 3.71, "electron_affinity_hse06_eV": 2.54, "gap_at_face_eV": 0.88, "tensile_surface_stress_averaged_over_directions_N_per_m": 0.9, "outer_atoms_move_out_from_slab_middle_A": {"As": -0.01}}, "ground_state": {"method": "r²SCAN+rVV10", "program": "dft", "energy_above_hull_meV_per_atom": 0, "magnetic_order": "none"}, "notes_on_the_results": {"notes": ["Relaxing moves Zn atoms by up to 1.6 Å, so the values are of a face that has rearranged, and may no longer end as it was cut.", "The remaining notes are on the crystal's structure and ground state.", "Learned potentials relaxed some other structures of this formula and put them higher, and DFT didn't calculate them, so one may still be lower.", "At its size, the gap in r²SCAN+rVV10 is typically 20 to 40% too narrow, by our tests, and can be under half the real one."]}, "run_times": {"this_property": ["The learned potential PET-OMat, first guess at the structure, which DFT may not use (10 atoms): 10 s on 4 vCPUs (AMD EPYC).", "The learned potential PET-OMat, screening and relaxations of candidate slabs, 3 runs (at most 128 atoms): from 28 s (1 face) to 4.3 min (14 faces) on 16 vCPUs, summing to 5.2 min.", "r²SCAN+rVV10 relaxation in a fixed cell (20 atoms, 16 k-points, cell with vacuum, 5 steps): 84 s on 4 vCPUs (Intel Xeon Platinum 8175M).", "r²SCAN+rVV10 relaxation in a fixed cell, 5 runs (cell with vacuum): from 18 s (30 atoms, 16 k-points, 2 steps) to 37 s (40 atoms, 16 k-points, 2 steps) on 16 vCPUs (AMD EPYC), summing to 2.4 min.", "r²SCAN+rVV10 single point, 5 runs: from 14 s (10 atoms, 150 k-points) to 52 s (10 atoms, 120 k-points) on 4 vCPUs, summing to 2.6 min.", "r²SCAN+rVV10 single point, 7 runs (cell with vacuum): from 14 s (30 atoms, 6 k-points) to 54 s (40 atoms, 20 k-points) on 16 vCPUs (AMD EPYC), summing to 3.1 min.", "r²SCAN+rVV10 single point with band energies, 3 runs (cell with vacuum): from 37 s (30 atoms, 25 k-points, bands at 16 k-points) to 79 s (40 atoms, 20 k-points, bands at 20 k-points) on 16 vCPUs (AMD EPYC), summing to 2.8 min.", "r²SCAN+rVV10 single point with band energies, 2 runs (10 atoms, bands at 1 k-point): 10 s (48 k-points) and 11 s (75 k-points) on 4 vCPUs (AMD EPYC).", "HSE06 single point with band energies (10 atoms, 48 k-points, bands at 2 k-points): 17 s on 16 vCPUs (AMD EPYC).", "HSE06 single point, 3 runs (cell with vacuum): from 4.0 min (20 atoms, 9 k-points) to 35 min (30 atoms, 9 k-points) on 16 vCPUs (AMD EPYC), summing to 62 min.", "Together these used 20 vCPU-hours.", "These runs were for 3 cuts of its faces together."]}}